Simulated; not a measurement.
{"formula": "Ba4AgIn", "space_group": "P4/mmm", "property": "plasma frequency and Fermi velocity", "method": {"name": "r²SCAN", "program": "The DFT code and BoltzTraP2 26.3.1", "known_error": "In our tests on 28 metals, its plasma frequencies missed the measured ones by 13% in the median and were mostly too high, most of all in the magnets Fe and FeSn, at 1.7 and 2.6 times the measured."}, "notes": ["BoltzTraP2 interpolated the bands from 507 irreducible k-points. The sums over the Fermi surface are at 300 K, without spin–orbit coupling. The plasma frequency is Drude's, unscreened. All electrons are taken to have one mean free path λ, which isn't calculated. Correlations that make electrons heavier are left out.", "These are the figures of the magnetic order that is given, and can change much with that order.", "The remaining notes are on the crystal's structure and ground state.", "r²SCAN can give a metal moments that are too large, or that the real one lacks, and can choose the wrong order."], "caution": "The crystal's structure or ground state is in some doubt; see the notes after the results.", "structure": {"cell": {"a": 4.197, "c": 15.852}, "sites": [["Ba", "2g", 0, 0, 0.368], ["Ba", "2h", 0.5, 0.5, 0.1223], ["Ag", "1a", 0, 0, 0], ["In", "1d", 0.5, 0.5, 0.5]], "relaxed_in": "r²SCAN", "starting_structure": "a calculated one from the Alexandria database"}, "values": {"plasma_frequency_eV": 2.36, "rms_fermi_velocity_1e5_m_per_s": 3.62, "resistivity_times_mean_free_path_1e-16_ohm_m2": 35.4, "lowest_plasma_frequency_eV": 1.1, "highest_plasma_frequency_eV": 2.78, "resistivity_times_mean_free_path_along_best_axis_1e-16_ohm_m2": 25.9, "resistivity_times_mean_free_path_along_worst_axis_1e-16_ohm_m2": 133, "spin_polarisation_of_current_percent": 9}, "ground_state": {"method": "r²SCAN", "program": "dft", "energy_above_hull_meV_per_atom": 38, "magnetic_order": "ferromagnetic", "kind_of_order_is_decided_in_this_method": false}, "notes_on_the_results": {"notes": ["The plasma frequency is 2.78 eV in the ab plane and 1.10 along c, with a root mean square of 2.36.", "The resistivity times λ is 25.9 × 10⁻¹⁶ Ω m² in the ab plane and 133 along c, with a harmonic mean of 35.4.", "The mean plasma frequency is 1.74 eV for the majority spin and 1.59 eV for the minority spin, which add in squares. In these sums the two spins have 0.28 and 0.48 states per eV and atom, with root-mean-square velocities of 4.43 and 3.06 × 10⁵ m/s. With one relaxation time, the current's spin polarisation is 9%, in favour of the majority spin.", "The remaining notes are on the crystal's structure and ground state.", "The magnetic order is undecided, since the lowest states are too close to rank with confidence."]}, "run_times": {"this_property": ["r²SCAN single point with band energies, 7 runs (6 atoms, 324 k-points, spin-polarised): from 18 s (bands at 40 k-points) to 34 s (bands at 320 k-points) on 16 vCPUs (AMD EPYC), summing to 3.4 min.", "BoltzTraP2, band interpolation and Boltzmann transport, 4 runs (6 atoms, 10 bands): from 4 s (40 irreducible k-points) to 7 s (507 irreducible k-points) on 4 vCPUs (AMD EPYC), summing to 21 s.", "Together these used 56 vCPU-minutes."]}}